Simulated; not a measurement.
{"formula": "Cu2TiGa", "space_group": "Fm-3m", "property": "orbital make-up of the electronic states", "method": {"name": "r²SCAN, with Löwdin's projections of the states", "program": "our DFT code", "known_error": "In our tests on 61 crystals, our DFT code and VASP agreed within 0.05 eV on a centre and 1 point on a share nine times in ten, but another choice of orbitals often changes a share by 10 to 60% of itself, and typically moves a centre by 0.1 eV, or by 0.3 for an early metal's d and 0.7 for a metal's p."}, "notes": ["Our DFT code projects the states on free atoms' orbitals, made orthogonal by Löwdin's method, and our own script averages over energy, so counts and shares are approximate.", "A shell's centre is the mean energy of the middle 80% of its filled states, over all its element's atoms, and its marks are the means around their 10% and 90% points. Its count includes its share of the bonds, so a formally empty shell has one too.", "Energies are from the Fermi level, and states are counted down to −12 eV, or −17 for Ti 3d, Ga 4s and Ga 4p. A shell may have gaps between its marks, so its centre is a mean and needn't be a level. Weight in a distant band can pull a mark far out, and the centre too.", "Densities of states are of both spins, and are converged to about 5%, except beside narrow peaks and in dips. Those at the Fermi level are averaged over about 0.1 eV, so beside a steep edge they take in its tail.", "The rest of the states lies in shells that aren't named, such as most elements' outer s, or in no orbital, as between the atoms. Most metals' empty p shells aren't projected on, so their neighbours' counts and shares take in part of that weight."], "values": {"filled_shells": {"Cu 3d": {"electrons_per_atom": 9.7, "centre_eV": -4.02, "lower_mark_eV": -4.9, "upper_mark_eV": -2.9}, "Ti 3d": {"electrons_per_atom": 3.1, "centre_eV": -2.4, "lower_mark_eV": -5.6, "upper_mark_eV": -0.4}, "Ga 4s": {"electrons_per_atom": 1.2, "centre_eV": -7.85, "lower_mark_eV": -9.7, "upper_mark_eV": -3.1}, "Ga 4p": {"electrons_per_atom": 3.0, "centre_eV": -3.84, "lower_mark_eV": -6.7, "upper_mark_eV": -1.2}}, "states_at_the_fermi_level_per_eV_per_atom": 0.39, "mean_states_per_eV_per_atom_in_ranges_from_the_fermi_level": {"−1.5 to 0 eV": 0.4, "−0.3 to 0 eV": 0.33, "0 to 0.3 eV": 0.49, "0 to 1.5 eV": 0.86}, "shares_at_the_fermi_level_percent": {"Ti 3d": 67, "Cu 3d": 11, "Ga 4p": 11, "Ga 4s": 1, "the rest": 10}, "states_at_the_fermi_level_per_eV_per_atom_of_its_element": {"Cu 3d": 0.09, "Ti 3d": 1.05, "Ga 4s": 0.008, "Ga 4p": 0.16}}, "structure": {"cell": {"a": 5.963}, "sites": [["Cu", "8c", 0.25, 0.25, 0.25], ["Ti", "4a", 0, 0, 0], ["Ga", "4b", 0.5, 0.5, 0.5]], "relaxed_in": "r²SCAN", "starting_structure": "a calculated one from the Materials Project"}, "ground_state": {"method": "r²SCAN", "program": "our DFT code", "energy_above_hull_meV_per_atom": 19, "magnetic_order": "none"}, "notes_on_the_results": {"notes": ["Within 1.5 eV of the Fermi level the density of states, per eV and atom and averaged over about 0.1 eV, is highest (1.93) at +0.85 eV. It stays above half of that from +0.68 to +1.13 eV. Within 1.5 eV of the Fermi level it is lowest (0.24) at −0.45 eV."]}, "run_times": {"this_property": ["Our DFT code, r²SCAN single point with density of states (4 atoms, 10×10×10 k-mesh, 19×19×19 k-mesh for the density of states): 14 s on 4 vCPUs (AMD EPYC)."]}}